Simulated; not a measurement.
{"material": "amorphous SiO₂/largely crystalline HfO₂ with an oxide layer of 75% Ge and 25% Gd", "family": "dipole layers between amorphous silica and largely crystalline hafnia", "design": {"dopant": "Gd", "codopant": "Ge", "share": 75}, "added_cations_1e14_per_cm2": {"Gd": 1.81, "Ge": 5.44}, "method": "Learned potentials made this structure. NEP89 quenched the two films, and PET-MAD relaxed them, and then, with every mass set to 25 u, melted the middle of the stack at 5000 K, held it at 3200 K for 4.5 ps, cooled it to 1400 K in 9 ps and then to 100 K, and relaxed it. r²SCAN in VASP at 420 eV (PAW, Γ point, dipole correction) then relaxed it for up to 12 steps, towards 0.12 eV/Å. Atoms tagged 0 stayed where the potentials put them, and those tagged 2 moved as one body. A threshold shift is the vacuum step of a blank, which is the same stack with a layer of HfO₂, less this stack's. The learned potential is poor for open 4f shells, so it melted Y in place of Gd, and only the DFT relaxation tells the two apart. There Gd is trivalent, with its 4f electrons held in the core, so their levels are left out of the gap. Our DFT code has no PAW file of Eu, Gd or Yb with 4f in the core, so VASP calculated these cells. The undoped ones are our DFT code's.", "check_against_measurements": "This method missed its check: for six elements, differences between mean shifts were 0.32 V off, where 0.25 was allowed and predicting no change gives 0.44. That supports a large change's direction, and not its size. The other quantities are unchecked. Measured with Gd alone, in other stacks: about −0.35 V from a cap of unknown dose, though +0.11 V without the gate's silicon overlayer (Caraveo-Frescas et al., Applied Physics Letters, 2012). No measured shift was compared for Ge.", "limits": "There is no silicon channel, gate metal or fixed charge, and the layer was put at the interface by hand. The potentials have no explicit long-range electrostatics. PET-MAD's energies favour large dipoles more than r²SCAN's do, so it probably exaggerates differences between layers. The slab's free faces can set its gap. The melt's height is fixed by an assumed volume for each oxide, which the added thickness mostly repeats.", "note": "This is one small glass. Its step scatters from glass to glass by 0.6 to 1.2 V, depending on the layer, so only the mean of many is a prediction. A state's shares are of its weight inside VASP's PAW spheres, and another division would give other shares.", "zero_of_the_shifts": "The blank only adds HfO₂ to HfO₂, which should shift nothing, yet its vacuum step lies 0.26 ± 0.05 V from that of the stack with no layer, for an unknown cause. So the zero of these shifts is unsure by about that much, and those from the blank were mostly more negative than the measured ones. This layer's mean shift is negative from the blank and positive from the stack with no layer, so the calculation doesn't show which way it moves a threshold.", "threshold_shift_of_all_cells_V": {"mean": -0.176, "standard_error": 0.08, "cells": 125, "mean_from_the_stack_with_no_layer": 0.092}, "r2SCAN": {"vacuum_step_hafnia_less_silica_eV": -1.354, "slab_gap_eV": 3.686, "highest_filled_state_shares": {"O": 0.93, "Si": 0.0, "Hf": 0.07, "Ge": 0.0, "Gd": 0.0}, "lowest_empty_state_shares": {"O": 0.33, "Si": 0.02, "Hf": 0.39, "Ge": 0.19, "Gd": 0.07}, "threshold_shift_V": -0.108, "largest_force_left_eV_per_angstrom": 0.188, "dopants": {"Gd": {"effective_coordination_number": 4.62, "oxygen_bond_angstrom": 2.23, "share_of_its_oxygens_on_Si": 0.4, "share_of_its_oxygens_on_Hf": 0.5}, "Ge": {"effective_coordination_number": 4.11, "oxygen_bond_angstrom": 1.788, "share_of_its_oxygens_on_Si": 0.46, "share_of_its_oxygens_on_Hf": 0.5}}, "Si_O_Si_bridges": 40, "oxygens_on_one_Si": 16, "O_O_bonds": 0}, "structure_from_the_learned_potentials": {"cell_angstrom": [10.5, 10.5, 29.0], "elements": "O Si O O O O O O O O O O O Si Si Si O O Si Si O O O O Si Si O Si Si O Si O Si O O O O Si O Si Si O O O Si O O O O O Si O O O O O O O Si O Si O Si O O Si Si Si Si O O O Hf O O Hf Hf O O O O O O O O O O O O Hf O O O Hf O Hf O O O O O O Hf O Hf O O Hf Hf Hf O O Hf O O O Hf Hf O O O O Hf O Hf Hf O Hf O Hf O Hf O O Hf Hf O O O Hf O O O Hf O O Ge Ge Ge O Gd O Ge O O O O Ge O Gd O O O O O Ge O", "tags": "01100111000100001100110111110001100100111000001010010110000111100011001111121122222111212221111211212221112211212222112211212122112221122211121211111111111111111111111", "positions_angstrom": [[9.02, 7.674, 6.023], [9.902, 7.671, 11.174], [2.988, 6.984, 10.973], [6.569, 7.898, 8.633], [5.704, 0.952, 7.675], [0.544, 6.869, 10.364], [10.002, 3.418, 12.504], [2.793, 1.944, 9.27], [7.184, 9.766, 6.085], [5.627, 4.313, 5.457], [6.888, 3.154, 7.342], [4.305, 3.21, 11.213], [9.786, 10.264, 5.983], [10.114, 6.482, 6.361], [3.222, 9.884, 6.303], [6.782, 3.162, 5.714], [0.17, 4.06, 16.12], [5.75, 8.756, 12.191], [4.653, 4.762, 6.723], [9.652, 3.538, 5.998], [5.783, 6.423, 10.474], [7.078, 6.568, 12.773], [3.261, 10.345, 7.855], [6.051, 2.488, 9.666], [8.415, 6.577, 13.676], [2.051, 6.348, 9.819], [2.047, 10.113, 10.283], [0.004, 10.295, 16.018], [9.175, 4.836, 8.62], [6.327, 1.685, 5.223], [5.993, 0.391, 6.151], [7.497, 10.019, 10.147], [1.095, 3.707, 12.536], [0.166, 2.249, 5.856], [3.303, 5.57, 6.298], [9.336, 1.58, 10.84], [5.41, 5.811, 7.689], [2.508, 6.942, 6.715], [8.949, 5.14, 14.151], [5.835, 2.505, 11.262], [7.801, 8.687, 9.28], [2.224, 7.022, 8.308], [3.272, 8.268, 6.223], [9.987, 6.098, 7.953], [8.67, 9.215, 6.514], [1.891, 0.118, 5.682], [8.557, 7.65, 10.28], [4.352, 3.371, 7.559], [5.748, 1.003, 11.914], [10.084, 5.055, 5.551], [0.534, 0.724, 6.385], [9.453, 4.151, 10.096], [1.067, 7.062, 6.004], [1.744, 2.75, 11.41], [7.336, 3.165, 11.691], [8.748, 9.251, 8.135], [8.274, 3.358, 5.142], [9.363, 3.619, 7.581], [5.638, 2.512, 8.148], [2.244, 5.949, 14.615], [6.327, 10.209, 12.758], [9.59, 7.204, 12.688], [8.946, 3.128, 11.277], [4.597, 10.316, 5.583], [0.81, 0.624, 8.015], [6.348, 6.304, 8.888], [2.871, 3.184, 10.306], [5.743, 7.067, 12.011], [2.168, 0.381, 8.905], [7.698, 5.417, 8.884], [8.917, 6.305, 17.937], [2.426, 4.696, 9.715], [9.17, 4.876, 19.694], [8.815, 8.818, 18.376], [8.976, 1.253, 18.581], [1.958, 0.801, 23.426], [0.182, 2.449, 18.036], [3.484, 2.649, 15.79], [3.707, 7.2, 23.857], [3.707, 10.007, 23.798], [7.206, 10.009, 23.806], [7.209, 1.95, 23.856], [3.707, 4.758, 23.803], [5.447, 3.035, 17.859], [8.902, 3.716, 17.908], [3.651, 3.019, 20.34], [8.947, 4.804, 21.85], [6.502, 9.863, 16.998], [8.956, 7.525, 22.042], [8.956, 0.803, 23.428], [5.456, 10.052, 21.844], [7.07, 8.774, 20.256], [1.925, 3.234, 13.911], [5.251, 9.508, 19.57], [0.007, 3.552, 20.038], [1.958, 6.052, 23.43], [4.534, 6.432, 12.935], [0.326, 6.963, 16.164], [8.946, 10.053, 21.844], [6.662, 0.659, 19.46], [7.205, 4.76, 23.811], [5.456, 4.804, 21.849], [5.458, 0.802, 23.43], [7.462, 3.64, 20.084], [3.728, 3.706, 18.642], [3.5, 0.02, 19.374], [3.707, 1.948, 23.856], [0.208, 3.388, 22.33], [9.027, 5.2, 16.134], [2.264, 6.543, 20.18], [1.955, 4.8, 21.848], [7.046, 2.034, 16.189], [3.709, 8.638, 22.327], [1.958, 2.273, 22.038], [5.457, 7.525, 22.044], [1.955, 10.048, 21.843], [3.793, 6.937, 17.403], [0.034, 7.712, 18.146], [0.205, 10.007, 23.796], [0.208, 7.2, 23.856], [3.726, 5.608, 19.214], [5.101, 3.063, 13.91], [0.208, 8.637, 22.326], [3.619, 8.192, 20.318], [7.207, 3.393, 22.333], [8.499, 10.177, 19.725], [7.209, 7.201, 23.858], [3.708, 3.389, 22.33], [0.247, 6.328, 19.844], [7.282, 2.418, 18.531], [0.209, 1.948, 23.855], [8.956, 6.054, 23.433], [5.46, 2.275, 22.044], [4.012, 5.055, 16.598], [5.61, 3.578, 15.856], [5.458, 6.053, 23.434], [8.957, 2.277, 22.042], [0.206, 4.758, 23.801], [3.084, 8.064, 15.962], [2.087, 4.257, 15.768], [2.062, 7.281, 18.317], [1.957, 7.522, 22.04], [6.978, 4.915, 16.184], [7.207, 8.642, 22.33], [3.145, 0.751, 13.349], [0.781, 9.516, 14.746], [1.57, 7.779, 15.095], [8.786, 10.495, 11.228], [1.851, 10.316, 19.929], [1.548, 5.219, 12.27], [1.776, 9.964, 12.372], [0.571, 9.012, 20.053], [7.197, 0.32, 15.739], [10.175, 9.351, 11.346], [7.974, 10.284, 12.738], [6.121, 10.456, 14.361], [1.934, 3.584, 17.809], [2.773, 6.434, 12.736], [8.169, 7.266, 15.153], [7.331, 7.882, 17.071], [8.875, 10.238, 15.659], [5.335, 7.912, 18.169], [0.376, 1.33, 16.371], [1.004, 1.18, 19.376], [2.007, 7.966, 13.274], [3.556, 2.224, 14.056], [0.542, 9.426, 17.266]]}, "structure_after_r2SCAN": {"cell_angstrom": [10.5, 10.5, 29.0], "elements": "O Si O O O O O O O O O O O Si Si Si O O Si Si O O O O Si Si O Si Si O Si O Si O O O O Si O Si Si O O O Si O O O O O Si O O O O O O O Si O Si O Si O O Si Si Si Si O O O Hf O O Hf Hf O O O O O O O O O O O O Hf O O O Hf O Hf O O O O O O Hf O Hf O O Hf Hf Hf O O Hf O O O Hf Hf O O O O Hf O Hf Hf O Hf O Hf O Hf O O Hf Hf O O O Hf O O O Hf O O Ge Ge Ge O Gd O Ge O O O O Ge O Gd O O O O O Ge O", "tags": "01100111000100001100110111110001100100111000001010010110000111100011001111121122222111212221111211212221112211212222112211212122112221122211121211111111111111111111111", "positions_angstrom": [[9.02, 7.674, 6.023], [9.889, 7.752, 11.114], [2.986, 6.961, 10.925], [6.569, 7.898, 8.633], [5.704, 0.952, 7.675], [0.532, 6.944, 10.323], [9.932, 3.429, 12.506], [2.778, 1.936, 9.234], [7.184, 9.766, 6.085], [5.627, 4.313, 5.457], [6.888, 3.154, 7.342], [4.194, 3.256, 11.168], [9.786, 10.264, 5.983], [10.114, 6.482, 6.361], [3.222, 9.884, 6.303], [6.782, 3.162, 5.714], [0.119, 4.246, 15.881], [5.578, 8.827, 12.106], [4.653, 4.762, 6.723], [9.652, 3.538, 5.998], [5.698, 6.425, 10.427], [7.003, 6.714, 12.624], [3.261, 10.345, 7.855], [5.996, 2.544, 9.679], [8.32, 6.703, 13.529], [2.015, 6.355, 9.79], [2.045, 10.084, 10.254], [-0.117, 10.463, 15.812], [9.175, 4.836, 8.62], [6.327, 1.685, 5.223], [5.993, 0.391, 6.151], [7.408, 10.054, 10.088], [1.015, 3.731, 12.424], [0.166, 2.249, 5.856], [3.303, 5.57, 6.298], [9.21, 1.626, 10.844], [5.41, 5.811, 7.689], [2.508, 6.942, 6.715], [8.773, 5.23, 13.98], [5.752, 2.597, 11.281], [7.772, 8.714, 9.262], [2.224, 7.022, 8.308], [3.272, 8.268, 6.223], [9.987, 6.098, 7.953], [8.67, 9.215, 6.514], [1.891, 0.118, 5.682], [8.529, 7.683, 10.255], [4.352, 3.371, 7.559], [5.691, 1.07, 11.878], [10.084, 5.055, 5.551], [0.534, 0.724, 6.385], [9.439, 4.172, 10.104], [1.067, 7.062, 6.004], [1.618, 2.75, 11.291], [7.26, 3.263, 11.685], [8.748, 9.251, 8.135], [8.274, 3.358, 5.142], [9.363, 3.619, 7.581], [5.638, 2.512, 8.148], [2.148, 6.027, 14.476], [6.195, 10.243, 12.702], [9.56, 7.292, 12.624], [8.861, 3.178, 11.279], [4.597, 10.316, 5.583], [0.81, 0.624, 8.015], [6.348, 6.304, 8.888], [2.794, 3.202, 10.232], [5.614, 7.138, 11.928], [2.168, 0.381, 8.905], [7.698, 5.417, 8.884], [8.795, 6.477, 17.722], [2.342, 4.7, 9.643], [9.084, 5.055, 19.386], [8.773, 9.018, 18.133], [8.832, 1.439, 18.215], [1.859, 0.986, 23.058], [0.076, 2.593, 17.787], [3.529, 2.762, 15.591], [3.608, 7.385, 23.49], [3.608, 10.192, 23.43], [7.107, 10.194, 23.438], [7.11, 2.135, 23.488], [3.609, 4.942, 23.435], [5.38, 3.246, 17.583], [8.832, 3.896, 17.618], [3.572, 3.168, 19.996], [8.849, 4.989, 21.482], [6.408, 10.121, 17.029], [8.858, 7.71, 21.674], [8.858, 0.988, 23.06], [5.357, 10.237, 21.476], [6.925, 8.989, 19.856], [1.907, 3.247, 13.753], [5.17, 9.778, 19.115], [-0.091, 3.698, 19.714], [1.859, 6.237, 23.062], [4.457, 6.501, 12.917], [0.132, 7.146, 15.9], [8.848, 10.238, 21.476], [6.568, 0.961, 19.261], [7.107, 4.944, 23.444], [5.358, 4.988, 21.481], [5.36, 0.987, 23.062], [7.366, 3.867, 19.767], [3.661, 3.903, 18.339], [3.39, 0.226, 18.945], [3.609, 2.133, 23.488], [0.11, 3.573, 21.962], [8.958, 5.348, 15.932], [2.155, 6.783, 19.825], [1.856, 4.984, 21.48], [6.951, 2.214, 15.929], [3.611, 8.822, 21.959], [1.86, 2.458, 21.67], [5.359, 7.71, 21.677], [1.856, 10.233, 21.475], [3.658, 7.082, 17.047], [-0.074, 7.88, 17.885], [0.107, 10.192, 23.428], [0.11, 7.385, 23.488], [3.599, 5.807, 18.882], [5.102, 3.175, 13.639], [0.109, 8.822, 21.958], [3.515, 8.431, 19.948], [7.109, 3.578, 21.965], [8.349, 10.419, 19.403], [7.11, 7.386, 23.49], [3.61, 3.574, 21.962], [0.157, 6.459, 19.521], [7.178, 2.635, 18.246], [0.111, 2.133, 23.487], [8.858, 6.239, 23.065], [5.361, 2.46, 21.676], [3.943, 5.183, 16.305], [5.553, 3.781, 15.605], [5.36, 6.238, 23.066], [8.859, 2.462, 21.674], [0.108, 4.943, 23.433], [2.936, 8.262, 15.659], [2.029, 4.305, 15.548], [1.937, 7.411, 17.943], [1.859, 7.707, 21.672], [6.89, 5.106, 16.024], [7.108, 8.827, 21.962], [3.205, 0.784, 13.259], [0.603, 9.68, 14.513], [1.387, 7.956, 14.879], [8.669, 10.533, 11.196], [1.781, 10.432, 19.57], [1.471, 5.239, 12.161], [1.671, 10.122, 12.326], [0.61, 9.026, 19.72], [7.072, 0.476, 15.644], [10.095, 9.437, 11.259], [7.848, 10.269, 12.695], [5.99, 10.458, 14.323], [1.877, 3.628, 17.537], [2.686, 6.481, 12.672], [8.07, 7.404, 14.986], [7.227, 7.995, 16.916], [8.734, 10.372, 15.543], [5.146, 8.092, 17.793], [0.27, 1.504, 16.106], [0.769, 1.23, 19.11], [1.841, 8.032, 13.087], [3.579, 2.301, 13.876], [0.492, 9.587, 17.021]]}, "run_times": ["melt and quench of 2 cells with the learned potential PET-MAD, 64 runs (167 atoms): 2,115 to 6,260 s each on 4 vCPUs (AMD EPYC, Intel Xeon).", "r²SCAN relaxation in VASP, 127 runs (167 atoms): 898 to 16,058 s each on 16 vCPUs (AMD EPYC, Intel Xeon).", "HSE06 single point in VASP, 4 runs (167 atoms): 1,691 to 2,529 s each on 16 vCPUs (AMD EPYC).", "r²SCAN relaxation in VASP, with no result as it passed its time limit: 24,004 s on 16 vCPUs (AMD EPYC)."]}